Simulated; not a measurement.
{"material": "Pt₂Sn₃ on 4H-SiC(0001)", "family": "contacts to silicon carbide", "design": {"semiconductor": "4H-SiC", "face": "(0001)", "contact": "Pt2Sn3"}, "name": "Pt₂Sn₃ on 4H-SiC(0001)", "semiconductor": "4H-SiC", "semiconductor_face": "(0001)", "contact": "Pt2Sn3", "contact_structure": "relaxed from COD 1522860", "contact_space_group": "P6_3/mmc", "spin": "none, so any magnetic order is left out", "terminating_element": null, "segregated_element": null, "method": "Periodic cells of alternating semiconductor and contact, each with two interfaces and its own orientation of the contact, which takes the strain. The learned potential PET-MAD chose each cell's endings and arrangement. Our DFT code then relaxed all but the semiconductor's middle in r²SCAN (PAW, 480 eV). A barrier joins r²SCAN's Fermi level to the bulk's HSE06 band edges through the electrostatic potential in that middle, with spin–orbit coupling in the valence edge. It is the named face's, and the interface energy is the mean of that face's and the opposite one's. The interface energy is against the bulk semiconductor and the strained contact, whose strain energy is the learned potential's, at the chemical potentials given, which are in the middle of any range that is left free, and against the pure element for any added atoms. That with no reservoir has each cell at the potentials that favour it least, of those that the two crystals allow. A relaxation has settled once its forces are under 0.12 eV/Å and the next step promises under 0.03 eV, or once they are under 0.35 eV/Å and two steps have gained under 0.03 eV.", "check_against_measurements": {"summary": "This method failed its comparison with measurements on such contacts. Against 8 published barriers of cleanly laid or reacted contacts on bare 6H-SiC, it was 0.39 eV off (root mean square), and 0.18 eV too high on average. Seven more, on oxygen-covered 3C-SiC, were 0.71 eV too low. Over all 15, the difference between two contacts was 0.51 eV off, which is worse than the 0.41 eV of predicting none, and had the right sign in only 12 of 23 pairs that differ by 0.2 eV or more. Most compounds, and interface energies, are unchecked. The calculated gaps are 0.11 to 0.14 eV under the measured ones in Hara's thesis (Kyoto University). So these values are this method's, and aren't known to be a real contact's.", "properties": {}}, "notes": ["on this polar face the barrier is rough, as the potential's slope in the semiconductor's middle is followed in a straight line to the face", "every interface is clean and at 0 K; the search lets the outer 3 to 4 Å of each crystal mix, which for a reactive metal can take up most or all of the contact, as that may be only 11 Å thick", "the search is short and can miss the lowest arrangement, and the barriers have no image lowering or band bending", "the k-mesh is shifted to leave out the zone's centre, so states at a band's very edge aren't sampled; a negative barrier means that the Fermi level lies in the band, and its size is rough", "VASP supplied the band edges' small steps from the k-mesh to the true extrema, and the spin–orbit shift", "the search could add or remove outer atoms, so the element that meets the contact needn't be the one that usually ends this face"], "electron_barrier_eV": 1.51, "hole_barrier_eV": 1.62, "hse06_band_gap_eV": 3.14, "interface_energy_J_per_m2": 1.18, "interface_energy_with_no_reservoir_J_per_m2": 1.99, "values_are": "means over the cells", "cells_without_a_result": 0, "barrier_standard_error_eV": 0.19, "barrier_standard_error_is": "from the 0.27 eV by which such a contact's cells usually scatter", "chemical_potentials_against_the_elements_eV": {"Si": -0.36, "C": -0.36, "Pt": -0.73, "Sn": -0.49}, "cells": [{"contact_face": "(0001)", "contact_strains_percent": [5.6, 5.6], "area_angstrom2": 73.7, "formula": "C81Pt34Si91Sn44", "electron_barrier_eV": 1.6, "hole_barrier_eV": 1.54, "interface_energy_J_per_m2": 1.27, "rough_electron_barrier_at_the_opposite_face_eV": 1.33, "k_mesh": [4, 4, 1], "largest_force_eV_per_angstrom": 0.095, "relaxation_settled": true, "thickest_mixed_layer_angstrom": 0.3, "contact_atoms": 78, "contact_atoms_over_3.6_angstrom_from_the_semiconductors": 60, "structure_from_the_learned_potential": {"lattice_angstrom": [[9.227, 0.0, 0.0], [-4.614, 7.991, 0.0], [1.744, -3.752, 48.894]], "species": ["Pt", "Pt", "Pt", "Pt", "Sn", "Sn", "Sn", "Sn", "Pt", "Pt", "Pt", "Pt", "Pt", "Si", "Si", "Si", "Si", "Si", "Si", "Si", "Si", "Si", "C", "C", "C", "C", "C", "C", "C", "C", "C", "Si", "Si", "Si", "Si", "Si", "Si", "Si", "Si", "Si", "C", "C", "C", "C", "C", "C", "C", "C", "C", "Si", "Si", "Si", "Si", "Si", "Si", "Si", "Si", "Si", "C", "C", "C", "C", "C", "C", "C", "C", "C", "Si", "Si", "Si", "Si", "Si", "Si", "Si", "Si", "Si", "C", "C", "C", "C", "C", "C", "C", "C", "C", "Si", "Si", "Si", "Si", "Si", "Si", "Si", "Si", "Si", "C", "C", "C", "C", "C", "C", "C", "C", "C", "Si", "Si", "Si", "Si", "Si", "Si", "Si", "Si", "Si", "C", "C", "C", "C", "C", "C", "C", "C", "C", "Si", "Si", "Si", "Si", "Si", "Si", "Si", "Si", "Si", "C", "C", "C", "C", "C", "C", "C", "C", "C", "Si", "Si", "Si", "Si", "Si", "Si", "Si", "Si", "Si", "C", "C", "C", "C", "C", "C", "C", "C", "C", "Si", "Si", "Si", "Si", "Si", "Si", "Si", "Si", "Si", "C", "C", "C", "C", "C", "C", "C", "C", "C", "Si", "Si", "Si", "Si", "Si", "Si", "Si", "Si", "Si", "Pt", "Si", "Pt", "Pt", "Pt", "Pt", "Sn", "Sn", "Sn", "Sn", "Sn", "Sn", "Sn", "Sn", "Pt", "Pt", "Pt", "Pt", "Sn", "Sn", "Sn", "Sn", "Sn", "Sn", "Sn", "Sn", "Pt", "Pt", "Pt", "Pt", "Sn", "Sn", "Sn", "Sn", "Pt", "Pt", "Pt", "Pt", "Sn", "Sn", "Sn", "Sn", "Sn", "Sn", "Sn", "Sn", "Pt", "Pt", "Pt", "Pt", "Sn", "Sn", "Sn", "Sn", "Pt", "Pt", "Pt", "Pt", "Sn", "Sn", "Sn", "Sn", "Sn", "Sn", "Sn", "Sn"], "cartesian_positions_angstrom": [[-0.594, 6.503, -16.39], [6.372, 2.585, -16.396], [3.972, 6.58, -16.377], [1.806, 2.504, -16.156], [-0.67, 1.202, -15.325], [1.697, 5.304, -15.328], [4.128, 1.164, -15.244], [-2.863, 5.2, -15.138], [3.078, 7.098, -13.648], [1.548, 1.054, -13.633], [2.924, 3.456, -13.632], [-0.01, 6.861, -13.622], [6.35, 1.902, -13.624], [4.829, 3.085, -12.318], [-1.798, 7.579, -12.317], [3.498, 5.278, -12.289], [-4.364, 7.642, -12.29], [6.094, 0.03, -12.27], [1.125, 2.89, -12.249], [-0.185, 5.043, -12.219], [-1.394, 2.968, -12.218], [6.122, 5.344, -12.129], [4.626, 2.694, -10.452], [-1.56, 7.958, -10.452], [3.098, 5.318, -10.426], [-4.598, 7.972, -10.426], [6.138, 0.005, -10.411], [1.506, 2.678, -10.414], [-0.018, 5.316, -10.358], [-1.54, 2.682, -10.358], [-3.061, 5.316, -10.249], [3.066, 1.777, -9.872], [3.083, 7.096, -9.797], [6.144, 1.794, -9.784], [-0.021, 7.096, -9.784], [1.542, 4.443, -9.779], [-0.005, 1.766, -9.78], [4.62, 4.437, -9.715], [-3.074, 7.095, -9.714], [-1.535, 4.436, -9.679], [3.075, 1.774, -7.941], [3.075, 7.101, -7.904], [6.146, 1.777, -7.894], [-0.006, 7.104, -7.894], [1.544, 4.44, -7.888], [0.0, 1.766, -7.888], [4.606, 4.432, -7.846], [-3.075, 7.11, -7.846], [-1.531, 4.433, -7.82], [4.606, 0.89, -7.264], [1.537, 6.216, -7.254], [7.687, 0.885, -7.253], [3.072, 3.54, -7.248], [1.544, 0.894, -7.248], [0.01, 3.543, -7.233], [4.61, 6.215, -7.232], [6.149, 3.546, -7.221], [-1.536, 6.217, -7.221], [1.538, 6.216, -5.359], [4.611, 0.889, -5.365], [3.073, 3.545, -5.354], [4.611, 6.216, -5.346], [7.689, 0.887, -5.359], [6.151, 3.548, -5.339], [-1.535, 6.217, -5.339], [1.542, 0.892, -5.354], [0.006, 3.548, -5.346], [3.074, 7.104, -4.723], [6.15, 1.772, -4.724], [4.611, 4.437, -4.722], [-3.076, 7.106, -4.722], [0.001, 1.774, -4.724], [-1.535, 4.437, -4.721], [0.002, 7.105, -4.724], [3.076, 1.775, -4.722], [1.54, 4.438, -4.723], [3.076, 7.103, -2.836], [6.152, 1.776, -2.836], [4.614, 4.44, -2.836], [-3.076, 7.103, -2.836], [0.0, 1.776, -2.836], [-1.538, 4.44, -2.836], [0.0, 7.103, -2.836], [3.076, 1.776, -2.836], [1.538, 4.44, -2.836], [0.0, 0.0, -2.205], [7.69, 2.664, -2.205], [6.152, 5.327, -2.205], [-1.538, 7.991, -2.205], [1.538, 2.664, -2.205], [0.0, 5.327, -2.205], [1.538, 7.991, -2.205], [4.614, 2.664, -2.205], [3.076, 5.327, -2.205], [0.0, 0.0, -0.312], [7.69, 2.664, -0.312], [6.152, 5.327, -0.312], [-1.538, 7.991, -0.312], [1.538, 2.664, -0.312], [0.0, 5.327, -0.312], [1.538, 7.991, -0.312], [4.614, 2.664, -0.312], [3.076, 5.327, -0.312], [3.076, 7.103, 0.312], [6.152, 1.776, 0.312], [4.614, 4.44, 0.312], [-3.076, 7.103, 0.312], [0.0, 1.776, 0.312], [-1.538, 4.44, 0.312], [0.0, 7.103, 0.312], [3.076, 1.776, 0.312], [1.538, 4.44, 0.312], [3.076, 7.103, 2.199], [6.152, 1.776, 2.199], [4.614, 4.44, 2.199], [-3.076, 7.103, 2.199], [0.0, 1.776, 2.199], [-1.538, 4.44, 2.199], [0.0, 7.103, 2.199], [3.076, 1.776, 2.199], [1.538, 4.44, 2.199], [1.538, 6.215, 2.83], [4.614, 0.888, 2.83], [3.076, 3.552, 2.83], [4.614, 6.215, 2.83], [7.69, 0.888, 2.83], [6.152, 3.552, 2.83], [-1.538, 6.215, 2.83], [1.538, 0.888, 2.83], [0.0, 3.552, 2.83], [1.538, 6.216, 4.743], [4.605, 0.886, 4.732], [3.069, 3.545, 4.733], [4.616, 6.222, 4.727], [7.696, 0.887, 4.727], [6.15, 3.552, 4.714], [-1.532, 6.222, 4.721], [1.539, 0.889, 4.717], [0.008, 3.554, 4.721], [3.078, 7.105, 5.366], [6.15, 1.771, 5.33], [4.608, 4.441, 5.329], [-3.066, 7.114, 5.345], [0.013, 1.78, 5.344], [-1.533, 4.443, 5.321], [-0.002, 7.106, 5.372], [3.061, 1.768, 5.371], [1.538, 4.438, 5.373], [-1.535, 4.442, 7.191], [4.605, 4.44, 7.205], [6.147, 1.769, 7.206], [0.026, 1.786, 7.228], [-3.054, 7.121, 7.229], [3.082, 7.108, 7.272], [3.05, 1.762, 7.28], [1.536, 4.438, 7.284], [-0.003, 7.103, 7.283], [-1.529, 2.66, 7.785], [-3.076, 5.338, 7.786], [4.602, 2.658, 7.814], [0.03, 0.018, 7.863], [-0.018, 5.318, 7.886], [6.147, 0.013, 7.893], [3.084, 5.319, 7.893], [1.533, 2.676, 7.961], [-1.53, 7.982, 7.96], [-1.525, 2.651, 9.63], [-3.082, 5.345, 9.631], [4.585, 2.65, 9.663], [0.065, 0.038, 9.731], [-0.057, 5.295, 9.793], [3.107, 5.317, 9.821], [6.154, 0.036, 9.821], [1.526, 2.705, 9.942], [-1.51, 7.964, 9.942], [-1.656, 4.372, 10.304], [3.131, 7.139, 10.316], [6.157, 1.879, 10.329], [4.702, 4.396, 10.332], [-0.064, 1.787, 10.469], [-3.099, 7.043, 10.469], [3.114, 1.801, 10.522], [0.084, 7.028, 10.533], [1.515, 4.554, 10.534], [6.06, 3.495, 12.196], [3.492, 7.344, 12.548], [1.246, 6.048, 12.617], [-3.584, 6.267, 12.772], [-0.973, 1.756, 12.773], [3.637, 2.095, 12.842], [-1.03, 4.728, 13.38], [1.433, 0.823, 13.492], [3.498, 4.647, 13.56], [5.776, 0.702, 13.563], [1.258, 6.044, 15.447], [-3.35, 6.049, 15.46], [-1.041, 2.05, 15.46], [3.59, 2.061, 15.594], [-1.044, 4.714, 16.347], [1.274, 0.723, 16.374], [3.56, 4.732, 16.412], [5.889, 0.699, 16.415], [5.892, 3.39, 17.287], [3.585, 7.385, 17.291], [1.242, 3.388, 17.288], [-1.048, 7.357, 17.291], [-1.043, 4.719, 19.21], [1.27, 0.726, 19.214], [3.568, 4.717, 19.224], [5.883, 0.716, 19.226], [5.915, 3.411, 19.975], [3.618, 7.405, 19.982], [1.289, 3.413, 19.979], [-1.01, 7.402, 19.984], [-3.507, 5.918, 21.379], [-1.201, 1.915, 21.387], [1.098, 5.917, 21.386], [3.408, 1.914, 21.384], [5.621, 3.107, 22.704], [3.302, 7.124, 22.712], [1.013, 3.1, 22.713], [-1.312, 7.099, 22.722], [-1.28, 4.458, 23.542], [1.018, 0.469, 23.56], [3.33, 4.481, 23.514], [5.62, 0.472, 23.543], [5.618, 3.133, 25.424], [3.321, 7.137, 25.433], [1.045, 3.124, 25.436], [-1.297, 7.112, 25.449], [-1.288, 4.468, 26.26], [0.998, 0.502, 26.292], [3.326, 4.523, 26.219], [5.616, 0.505, 26.259], [-3.52, 5.592, 27.637], [-1.283, 1.68, 27.546], [1.064, 5.601, 27.632], [3.388, 1.554, 27.668], [-1.138, 4.121, 29.015], [1.278, 0.065, 29.012], [3.474, 4.101, 28.92], [5.764, 0.108, 29.004], [5.764, 2.801, 29.766], [3.482, 6.837, 29.74], [1.138, 2.772, 29.754], [-1.097, 6.76, 29.924], [-1.162, 4.065, 31.739], [1.193, 0.115, 31.704], [3.441, 4.148, 31.588], [5.822, 0.175, 31.731]]}, "structure_relaxed_in_r2scan": {"lattice_angstrom": [[9.227, 0.0, 0.0], [-4.614, 7.991, 0.0], [1.817, -3.753, 48.893]], "species": ["Pt", "Pt", "Pt", "Pt", "Sn", "Sn", "Sn", "Sn", "Pt", "Pt", "Pt", "Pt", "Pt", "Si", "Si", "Si", "Si", "Si", "Si", "Si", "Si", "Si", "C", "C", "C", "C", "C", "C", "C", "C", "C", "Si", "Si", "Si", "Si", "Si", "Si", "Si", "Si", "Si", "C", "C", "C", "C", "C", "C", "C", "C", "C", "Si", "Si", "Si", "Si", "Si", "Si", "Si", "Si", "Si", "C", "C", "C", "C", "C", "C", "C", "C", "C", "Si", "Si", "Si", "Si", "Si", "Si", "Si", "Si", "Si", "C", "C", "C", "C", "C", "C", "C", "C", "C", "Si", "Si", "Si", "Si", "Si", "Si", "Si", "Si", "Si", "C", "C", "C", "C", "C", "C", "C", "C", "C", "Si", "Si", "Si", "Si", "Si", "Si", "Si", "Si", "Si", "C", "C", "C", "C", "C", "C", "C", "C", "C", "Si", "Si", "Si", "Si", "Si", "Si", "Si", "Si", "Si", "C", "C", "C", "C", "C", "C", "C", "C", "C", "Si", "Si", "Si", "Si", "Si", "Si", "Si", "Si", "Si", "C", "C", "C", "C", "C", "C", "C", "C", "C", "Si", "Si", "Si", "Si", "Si", "Si", "Si", "Si", "Si", "C", "C", "C", "C", "C", "C", "C", "C", "C", "Si", "Si", "Si", "Si", "Si", "Si", "Si", "Si", "Si", "Pt", "Si", "Pt", "Pt", "Pt", "Pt", "Sn", "Sn", "Sn", "Sn", "Sn", "Sn", "Sn", "Sn", "Pt", "Pt", "Pt", "Pt", "Sn", "Sn", "Sn", "Sn", "Sn", "Sn", "Sn", "Sn", "Pt", "Pt", "Pt", "Pt", "Sn", "Sn", "Sn", "Sn", "Pt", "Pt", "Pt", "Pt", "Sn", "Sn", "Sn", "Sn", "Sn", "Sn", "Sn", "Sn", "Pt", "Pt", "Pt", "Pt", "Sn", "Sn", "Sn", "Sn", "Pt", "Pt", "Pt", "Pt", "Sn", "Sn", "Sn", "Sn", "Sn", "Sn", "Sn", "Sn"], "cartesian_positions_angstrom": [[-0.669, 6.559, -16.385], [6.289, 2.637, -16.392], [3.94, 6.606, -16.415], [1.719, 2.561, -16.124], [-0.734, 1.219, -15.334], [1.659, 5.349, -15.331], [4.07, 1.204, -15.188], [-2.96, 5.261, -15.147], [3.094, 7.094, -13.652], [1.56, 1.033, -13.637], [2.944, 3.453, -13.634], [-0.008, 6.874, -13.608], [6.349, 1.905, -13.607], [4.834, 3.083, -12.305], [-1.786, 7.586, -12.302], [3.498, 5.286, -12.27], [-4.367, 7.637, -12.266], [6.117, 0.023, -12.275], [1.148, 2.872, -12.248], [-0.15, 5.019, -12.233], [-1.33, 2.932, -12.232], [6.06, 5.381, -12.156], [4.633, 2.696, -10.443], [-1.557, 7.955, -10.441], [3.108, 5.316, -10.409], [-4.588, 7.966, -10.407], [6.15, 0.0, -10.414], [1.521, 2.669, -10.408], [-0.007, 5.307, -10.362], [-1.524, 2.677, -10.359], [-3.058, 5.315, -10.257], [3.077, 1.774, -9.869], [3.088, 7.095, -9.793], [6.157, 1.789, -9.795], [-0.009, 7.09, -9.795], [1.551, 4.438, -9.783], [0.006, 1.761, -9.779], [4.628, 4.437, -9.705], [-3.068, 7.088, -9.704], [-1.529, 4.432, -9.694], [3.079, 1.772, -7.935], [3.079, 7.1, -7.895], [6.151, 1.776, -7.896], [-0.001, 7.101, -7.896], [1.547, 4.437, -7.887], [0.006, 1.766, -7.884], [4.611, 4.431, -7.838], [-3.07, 7.108, -7.837], [-1.527, 4.432, -7.827], [4.611, 0.888, -7.269], [1.539, 6.213, -7.257], [7.69, 0.885, -7.256], [3.074, 3.538, -7.249], [1.548, 0.894, -7.248], [0.012, 3.543, -7.238], [4.612, 6.215, -7.233], [6.156, 3.543, -7.228], [-1.529, 6.214, -7.228], [1.541, 6.213, -5.357], [4.613, 0.888, -5.363], [3.075, 3.543, -5.352], [4.614, 6.214, -5.344], [7.692, 0.885, -5.357], [6.154, 3.547, -5.34], [-1.533, 6.215, -5.339], [1.544, 0.892, -5.351], [0.009, 3.546, -5.345], [3.076, 7.103, -4.725], [6.152, 1.771, -4.726], [4.612, 4.435, -4.724], [-3.073, 7.105, -4.724], [0.004, 1.773, -4.725], [-1.533, 4.436, -4.722], [0.004, 7.104, -4.726], [3.079, 1.774, -4.723], [1.541, 4.437, -4.725], [3.076, 7.103, -2.836], [6.152, 1.776, -2.836], [4.614, 4.44, -2.836], [-3.076, 7.103, -2.836], [0.0, 1.776, -2.836], [-1.538, 4.44, -2.836], [0.0, 7.103, -2.836], [3.076, 1.776, -2.836], [1.538, 4.44, -2.836], [0.0, 0.0, -2.205], [7.69, 2.664, -2.205], [6.152, 5.327, -2.205], [-1.538, 7.991, -2.205], [1.538, 2.664, -2.205], [0.0, 5.327, -2.205], [1.538, 7.991, -2.205], [4.614, 2.664, -2.205], [3.076, 5.327, -2.205], [0.0, 0.0, -0.312], [7.69, 2.664, -0.312], [6.152, 5.327, -0.312], [-1.538, 7.991, -0.312], [1.538, 2.664, -0.312], [0.0, 5.327, -0.312], [1.538, 7.991, -0.312], [4.614, 2.664, -0.312], [3.076, 5.327, -0.312], [3.076, 7.103, 0.312], [6.152, 1.776, 0.312], [4.614, 4.44, 0.312], [-3.076, 7.103, 0.312], [0.0, 1.776, 0.312], [-1.538, 4.44, 0.312], [0.0, 7.103, 0.312], [3.076, 1.776, 0.312], [1.538, 4.44, 0.312], [3.076, 7.103, 2.199], [6.152, 1.776, 2.199], [4.614, 4.44, 2.199], [-3.076, 7.103, 2.199], [0.0, 1.776, 2.199], [-1.538, 4.44, 2.199], [0.0, 7.103, 2.199], [3.076, 1.776, 2.199], [1.538, 4.44, 2.199], [1.538, 6.215, 2.83], [4.614, 0.888, 2.83], [3.076, 3.552, 2.83], [4.614, 6.215, 2.83], [7.69, 0.888, 2.83], [6.152, 3.552, 2.83], [-1.538, 6.215, 2.83], [1.538, 0.888, 2.83], [0.0, 3.552, 2.83], [1.54, 6.217, 4.739], [4.609, 0.887, 4.732], [3.072, 3.546, 4.732], [4.619, 6.22, 4.727], [7.696, 0.889, 4.726], [6.151, 3.552, 4.714], [-1.532, 6.219, 4.718], [1.541, 0.89, 4.716], [0.007, 3.554, 4.718], [3.08, 7.105, 5.366], [6.151, 1.773, 5.338], [4.61, 4.44, 5.339], [-3.063, 7.114, 5.348], [0.014, 1.782, 5.348], [-1.534, 4.442, 5.326], [-0.002, 7.106, 5.37], [3.066, 1.769, 5.373], [1.539, 4.438, 5.37], [-1.535, 4.441, 7.192], [4.61, 4.44, 7.214], [6.148, 1.774, 7.213], [0.026, 1.79, 7.23], [-3.053, 7.121, 7.231], [3.087, 7.109, 7.269], [3.058, 1.765, 7.286], [1.539, 4.44, 7.276], [0.002, 7.107, 7.276], [-1.529, 2.662, 7.799], [-3.073, 5.338, 7.799], [4.61, 2.663, 7.838], [0.034, 0.023, 7.867], [-0.016, 5.319, 7.877], [6.151, 0.017, 7.895], [3.088, 5.318, 7.895], [1.536, 2.679, 7.962], [-1.526, 7.981, 7.96], [-1.527, 2.659, 9.657], [-3.077, 5.343, 9.655], [4.6, 2.657, 9.706], [0.065, 0.04, 9.732], [-0.052, 5.296, 9.774], [3.105, 5.321, 9.81], [6.158, 0.029, 9.808], [1.528, 2.704, 9.951], [-1.507, 7.965, 9.949], [-1.627, 4.392, 10.312], [3.137, 7.139, 10.312], [6.173, 1.848, 10.358], [4.688, 4.422, 10.362], [-0.062, 1.784, 10.466], [-3.1, 7.052, 10.46], [3.112, 1.797, 10.521], [0.088, 7.024, 10.524], [1.515, 4.555, 10.527], [5.986, 3.467, 12.235], [3.416, 7.313, 12.536], [1.179, 6.023, 12.599], [-3.658, 6.25, 12.711], [-1.011, 1.722, 12.736], [3.604, 2.076, 12.837], [-1.016, 4.627, 13.316], [1.402, 0.792, 13.443], [3.442, 4.638, 13.532], [5.746, 0.651, 13.544], [1.234, 6.018, 15.449], [-3.354, 6.002, 15.409], [-1.053, 2.038, 15.432], [3.586, 2.046, 15.576], [-1.073, 4.685, 16.332], [1.274, 0.694, 16.3], [3.559, 4.703, 16.385], [5.871, 0.679, 16.396], [5.883, 3.362, 17.283], [3.589, 7.359, 17.243], [1.234, 3.369, 17.259], [-1.066, 7.325, 17.281], [-1.044, 4.702, 19.167], [1.261, 0.721, 19.134], [3.575, 4.71, 19.179], [5.869, 0.692, 19.181], [5.918, 3.377, 19.956], [3.605, 7.392, 19.921], [1.282, 3.397, 19.937], [-1.046, 7.373, 19.969], [-3.493, 5.925, 21.361], [-1.196, 1.888, 21.373], [1.088, 5.882, 21.411], [3.403, 1.894, 21.376], [5.642, 3.097, 22.686], [3.348, 7.125, 22.669], [1.022, 3.105, 22.678], [-1.273, 7.102, 22.72], [-1.272, 4.448, 23.55], [1.053, 0.464, 23.568], [3.354, 4.474, 23.51], [5.662, 0.462, 23.553], [5.608, 3.142, 25.394], [3.34, 7.144, 25.395], [1.038, 3.137, 25.394], [-1.275, 7.122, 25.432], [-1.295, 4.469, 26.248], [1.017, 0.513, 26.29], [3.308, 4.527, 26.2], [5.648, 0.512, 26.259], [-3.518, 5.623, 27.624], [-1.263, 1.719, 27.518], [1.072, 5.634, 27.615], [3.398, 1.589, 27.644], [-1.149, 4.182, 29.011], [1.259, 0.106, 29.022], [3.474, 4.15, 28.915], [5.718, 0.136, 29.011], [5.767, 2.829, 29.773], [3.465, 6.858, 29.758], [1.146, 2.817, 29.771], [-1.123, 6.797, 29.949], [-1.134, 4.12, 31.726], [1.175, 0.17, 31.722], [3.447, 4.193, 31.574], [5.821, 0.19, 31.723]]}}, {"contact_face": "(0001)", "contact_strains_percent": [-6.9, -6.9], "area_angstrom2": 57.4, "formula": "C56Pt29Si63Sn36", "electron_barrier_eV": 1.42, "hole_barrier_eV": 1.71, "interface_energy_J_per_m2": 1.09, "rough_electron_barrier_at_the_opposite_face_eV": 1.25, "k_mesh": [4, 4, 1], "largest_force_eV_per_angstrom": 0.093, "relaxation_settled": true, "thickest_mixed_layer_angstrom": 0.0, "contact_atoms": 65, "contact_atoms_over_3.6_angstrom_from_the_semiconductors": 49, "structure_from_the_learned_potential": {"lattice_angstrom": [[-1.538, 7.991, 0.0], [-6.152, -5.327, 0.0], [-1.559, -0.025, 45.575]], "species": ["Pt", "Pt", "Pt", "Pt", "Sn", "Sn", "Sn", "Sn", "Pt", "Pt", "Pt", "Pt", "Si", "Si", "Si", "Si", "Si", "Si", "Si", "C", "C", "C", "C", "C", "C", "C", "Si", "Si", "Si", "Si", "Si", "Si", "Si", "C", "C", "C", "C", "C", "C", "C", "Si", "Si", "Si", "Si", "Si", "Si", "Si", "C", "C", "C", "C", "C", "C", "C", "Si", "Si", "Si", "Si", "Si", "Si", "Si", "C", "C", "C", "C", "C", "C", "C", "Si", "Si", "Si", "Si", "Si", "Si", "Si", "C", "C", "C", "C", "C", "C", "C", "Si", "Si", "Si", "Si", "Si", "Si", "Si", "C", "C", "C", "C", "C", "C", "C", "Si", "Si", "Si", "Si", "Si", "Si", "Si", "C", "C", "C", "C", "C", "C", "C", "Si", "Si", "Si", "Si", "Si", "Si", "Si", "C", "C", "C", "C", "C", "C", "C", "Si", "Si", "Si", "Si", "Si", "Si", "Si", "Pt", "Pt", "Pt", "Pt", "Pt", "Sn", "Sn", "Sn", "Sn", "Sn", "Sn", "Sn", "Sn", "Pt", "Pt", "Pt", "Pt", "Sn", "Sn", "Sn", "Sn", "Pt", "Pt", "Pt", "Pt", "Sn", "Sn", "Sn", "Sn", "Sn", "Sn", "Sn", "Sn", "Pt", "Pt", "Pt", "Pt", "Sn", "Sn", "Sn", "Sn", "Pt", "Pt", "Pt", "Pt", "Sn", "Sn", "Sn", "Sn", "Sn", "Sn", "Sn", "Sn"], "cartesian_positions_angstrom": [[-4.601, 0.892, -14.27], [-3.811, -3.009, -14.033], [-0.685, -0.503, -14.056], [-1.611, 3.524, -14.057], [-5.488, -1.199, -12.788], [-2.348, 1.17, -12.795], [-5.971, 2.7, -12.788], [-3.054, 5.33, -12.545], [-4.608, 0.885, -11.245], [-1.415, 3.04, -11.142], [-4.361, -2.963, -11.135], [-0.382, -0.09, -11.143], [-4.088, -0.958, -9.84], [-3.283, 2.262, -9.839], [-6.466, 1.347, -9.839], [-6.158, -3.558, -9.786], [-1.733, -1.179, -9.619], [-4.265, 4.414, -9.622], [-1.694, 4.752, -9.62], [-4.583, -0.906, -7.957], [-3.078, 1.808, -7.957], [-6.18, 1.754, -7.958], [-6.154, -3.555, -7.923], [-1.533, -0.902, -7.785], [-4.605, 4.449, -7.786], [-1.551, 4.439, -7.785], [-4.614, 0.886, -7.33], [-6.152, 3.527, -7.287], [-1.558, 0.898, -7.284], [-6.131, -1.768, -7.285], [-3.083, -1.776, -7.179], [-3.074, 3.543, -7.179], [-1.532, 6.218, -7.18], [-1.544, 0.899, -5.376], [-3.076, 3.544, -5.313], [-6.138, -1.778, -5.377], [-1.531, 6.218, -5.313], [-3.082, -1.772, -5.313], [-4.613, 0.887, -5.4], [-6.159, 3.54, -5.377], [-6.152, -3.553, -4.736], [-1.529, 4.434, -4.716], [-4.617, -0.882, -4.724], [-6.143, 1.774, -4.724], [-1.537, -0.879, -4.716], [-3.08, 1.769, -4.724], [-4.623, 4.434, -4.716], [-6.152, -3.552, -2.836], [-1.538, 4.44, -2.836], [-4.614, -0.888, -2.836], [-6.152, 1.776, -2.836], [-1.538, -0.888, -2.836], [-3.076, 1.776, -2.836], [-4.614, 4.44, -2.836], [-4.614, -2.664, -2.205], [-6.152, 0.0, -2.205], [-3.076, 0.0, -2.205], [-4.614, 2.664, -2.205], [0.0, 0.0, -2.205], [-1.538, 2.664, -2.205], [-3.076, 5.327, -2.205], [-4.614, -2.664, -0.312], [-6.152, 0.0, -0.312], [-3.076, 0.0, -0.312], [-4.614, 2.664, -0.312], [0.0, 0.0, -0.312], [-1.538, 2.664, -0.312], [-3.076, 5.327, -0.312], [-6.152, -3.552, 0.312], [-1.538, 4.44, 0.312], [-4.614, -0.888, 0.312], [-6.152, 1.776, 0.312], [-1.538, -0.888, 0.312], [-3.076, 1.776, 0.312], [-4.614, 4.44, 0.312], [-6.152, -3.552, 2.199], [-1.538, 4.44, 2.199], [-4.614, -0.888, 2.199], [-6.152, 1.776, 2.199], [-1.538, -0.888, 2.199], [-3.076, 1.776, 2.199], [-4.614, 4.44, 2.199], [-1.538, 0.888, 2.83], [-3.076, 3.552, 2.83], [-6.152, -1.776, 2.83], [-1.538, 6.215, 2.83], [-3.076, -1.776, 2.83], [-4.614, 0.888, 2.83], [-6.152, 3.552, 2.83], [-1.531, 0.896, 4.722], [-3.075, 3.553, 4.724], [-6.142, -1.777, 4.732], [-1.546, 6.219, 4.722], [-3.077, -1.766, 4.732], [-4.619, 0.883, 4.732], [-6.149, 3.544, 4.722], [-6.136, -3.556, 5.352], [-1.531, 4.443, 5.335], [-4.613, -0.887, 5.376], [-6.163, 1.767, 5.352], [-1.54, -0.871, 5.352], [-3.077, 1.77, 5.335], [-4.619, 4.445, 5.336], [-4.62, 4.448, 7.217], [-1.528, 4.444, 7.216], [-3.077, 1.768, 7.216], [-6.123, -3.561, 7.249], [-1.542, -0.857, 7.25], [-6.173, 1.758, 7.25], [-4.613, -0.886, 7.295], [-3.074, 5.344, 7.797], [-1.525, 2.657, 7.796], [-4.627, 2.659, 7.798], [-7.688, 2.665, 7.92], [-4.6, -2.662, 7.921], [-6.157, -0.01, 7.922], [-3.082, 0.013, 7.922], [-1.511, 2.648, 9.644], [-3.073, 5.362, 9.646], [-4.643, 2.653, 9.647], [-7.69, 2.666, 9.876], [-4.575, -2.668, 9.877], [-6.178, -0.028, 9.878], [-3.089, 0.04, 9.879], [-1.628, 4.381, 10.314], [-3.081, 1.889, 10.314], [-4.516, 4.393, 10.317], [-6.171, -3.519, 10.461], [-6.116, 1.782, 10.463], [-1.552, -0.917, 10.462], [-4.614, -0.885, 10.606], [-3.071, 3.552, 12.162], [-6.606, -2.948, 12.696], [-1.837, -1.572, 12.699], [-5.414, 1.868, 12.705], [-4.618, -0.888, 13.03], [-5.345, 4.585, 13.395], [-2.841, 1.068, 13.403], [-1.048, 5.007, 13.406], [-1.543, 7.998, 13.66], [-4.615, -0.892, 15.848], [-5.374, 3.089, 15.975], [-1.532, 1.782, 15.982], [-2.326, 5.765, 15.982], [-5.377, -3.082, 17.314], [-2.341, -0.462, 17.315], [-6.13, 0.864, 17.312], [-3.08, 3.545, 17.328], [-1.541, 7.986, 18.674], [-4.628, 5.318, 18.702], [-0.765, 4.0, 18.695], [-3.836, 1.314, 18.698], [-5.402, -3.118, 20.19], [-2.304, -0.462, 20.191], [-6.151, 0.887, 20.183], [-3.077, 3.538, 20.185], [-5.388, 3.102, 21.32], [-2.3, 5.756, 21.321], [-4.62, -0.896, 21.316], [-1.549, 1.76, 21.338], [-5.377, -3.118, 23.195], [-2.313, -0.476, 23.196], [-6.153, 0.876, 23.209], [-3.088, 3.547, 23.198], [-5.387, 3.097, 24.376], [-2.31, 5.754, 24.38], [-4.615, -0.906, 24.375], [-1.543, 1.758, 24.324], [-1.54, 7.965, 25.791], [-4.617, 5.312, 25.824], [-0.765, 3.986, 25.791], [-3.859, 1.32, 25.788], [-5.403, 3.093, 27.252], [-2.305, 5.737, 27.258], [-4.607, -0.888, 27.253], [-1.543, 1.76, 27.162], [-5.433, -3.106, 28.379], [-2.273, -0.428, 28.387], [-6.155, 0.873, 28.43], [-3.073, 3.482, 28.389], [-5.427, 3.173, 30.264], [-2.365, 5.682, 30.256], [-4.538, -0.923, 30.259], [-1.536, 1.755, 30.379]]}, "structure_relaxed_in_r2scan": {"lattice_angstrom": [[-1.538, 7.991, 0.0], [-6.152, -5.327, 0.0], [-1.543, -0.007, 45.54]], "species": ["Pt", "Pt", "Pt", "Pt", "Sn", "Sn", "Sn", "Sn", "Pt", "Pt", "Pt", "Pt", "Si", "Si", "Si", "Si", "Si", "Si", "Si", "C", "C", "C", "C", "C", "C", "C", "Si", "Si", "Si", "Si", "Si", "Si", "Si", "C", "C", "C", "C", "C", "C", "C", "Si", "Si", "Si", "Si", "Si", "Si", "Si", "C", "C", "C", "C", "C", "C", "C", "Si", "Si", "Si", "Si", "Si", "Si", "Si", "C", "C", "C", "C", "C", "C", "C", "Si", "Si", "Si", "Si", "Si", "Si", "Si", "C", "C", "C", "C", "C", "C", "C", "Si", "Si", "Si", "Si", "Si", "Si", "Si", "C", "C", "C", "C", "C", "C", "C", "Si", "Si", "Si", "Si", "Si", "Si", "Si", "C", "C", "C", "C", "C", "C", "C", "Si", "Si", "Si", "Si", "Si", "Si", "Si", "C", "C", "C", "C", "C", "C", "C", "Si", "Si", "Si", "Si", "Si", "Si", "Si", "Pt", "Pt", "Pt", "Pt", "Pt", "Sn", "Sn", "Sn", "Sn", "Sn", "Sn", "Sn", "Sn", "Pt", "Pt", "Pt", "Pt", "Sn", "Sn", "Sn", "Sn", "Pt", "Pt", "Pt", "Pt", "Sn", "Sn", "Sn", "Sn", "Sn", "Sn", "Sn", "Sn", "Pt", "Pt", "Pt", "Pt", "Sn", "Sn", "Sn", "Sn", "Pt", "Pt", "Pt", "Pt", "Sn", "Sn", "Sn", "Sn", "Sn", "Sn", "Sn", "Sn"], "cartesian_positions_angstrom": [[-4.616, 0.878, -14.279], [-3.818, -3.037, -14.047], [-0.701, -0.536, -14.006], [-1.618, 3.508, -14.048], [-5.488, -1.196, -12.765], [-2.382, 1.16, -12.754], [-5.968, 2.675, -12.758], [-3.074, 5.298, -12.505], [-4.618, 0.874, -11.204], [-1.45, 3.077, -11.162], [-4.293, -2.972, -11.164], [-0.406, -0.09, -11.151], [-4.058, -0.972, -9.84], [-3.294, 2.284, -9.842], [-6.498, 1.346, -9.841], [-6.147, -3.535, -9.847], [-1.714, -1.175, -9.601], [-4.256, 4.435, -9.594], [-1.698, 4.75, -9.599], [-4.576, -0.908, -7.958], [-3.078, 1.816, -7.959], [-6.184, 1.754, -7.955], [-6.15, -3.549, -7.961], [-1.527, -0.904, -7.769], [-4.602, 4.457, -7.767], [-1.554, 4.44, -7.768], [-4.613, 0.887, -7.34], [-6.156, 3.534, -7.299], [-1.549, 0.902, -7.3], [-6.131, -1.771, -7.298], [-3.082, -1.769, -7.169], [-3.074, 3.542, -7.17], [-1.528, 6.22, -7.17], [-1.541, 0.902, -5.379], [-3.077, 3.544, -5.305], [-6.137, -1.779, -5.378], [-1.53, 6.217, -5.304], [-3.08, -1.77, -5.304], [-4.613, 0.888, -5.4], [-6.161, 3.542, -5.379], [-6.151, -3.551, -4.741], [-1.527, 4.433, -4.718], [-4.618, -0.881, -4.727], [-6.143, 1.777, -4.728], [-1.536, -0.875, -4.719], [-3.078, 1.768, -4.728], [-4.624, 4.435, -4.719], [-6.152, -3.552, -2.836], [-1.538, 4.44, -2.836], [-4.614, -0.888, -2.836], [-6.152, 1.776, -2.836], [-1.538, -0.888, -2.836], [-3.076, 1.776, -2.836], [-4.614, 4.44, -2.836], [-4.614, -2.664, -2.205], [-6.152, 0.0, -2.205], [-3.076, 0.0, -2.205], [-4.614, 2.664, -2.205], [0.0, 0.0, -2.205], [-1.538, 2.664, -2.205], [-3.076, 5.327, -2.205], [-4.614, -2.664, -0.312], [-6.152, 0.0, -0.312], [-3.076, 0.0, -0.312], [-4.614, 2.664, -0.312], [0.0, 0.0, -0.312], [-1.538, 2.664, -0.312], [-3.076, 5.327, -0.312], [-6.152, -3.552, 0.312], [-1.538, 4.44, 0.312], [-4.614, -0.888, 0.312], [-6.152, 1.776, 0.312], [-1.538, -0.888, 0.312], [-3.076, 1.776, 0.312], [-4.614, 4.44, 0.312], [-6.152, -3.552, 2.199], [-1.538, 4.44, 2.199], [-4.614, -0.888, 2.199], [-6.152, 1.776, 2.199], [-1.538, -0.888, 2.199], [-3.076, 1.776, 2.199], [-4.614, 4.44, 2.199], [-1.538, 0.888, 2.83], [-3.076, 3.552, 2.83], [-6.152, -1.776, 2.83], [-1.538, 6.215, 2.83], [-3.076, -1.776, 2.83], [-4.614, 0.888, 2.83], [-6.152, 3.552, 2.83], [-1.532, 0.893, 4.719], [-3.075, 3.551, 4.722], [-6.143, -1.779, 4.729], [-1.545, 6.216, 4.719], [-3.077, -1.77, 4.729], [-4.619, 0.881, 4.729], [-6.149, 3.543, 4.719], [-6.138, -3.559, 5.355], [-1.53, 4.441, 5.34], [-4.612, -0.89, 5.378], [-6.163, 1.765, 5.354], [-1.539, -0.874, 5.354], [-3.076, 1.768, 5.339], [-4.618, 4.442, 5.339], [-4.62, 4.444, 7.217], [-1.528, 4.442, 7.216], [-3.074, 1.764, 7.215], [-6.128, -3.564, 7.247], [-1.539, -0.866, 7.244], [-6.17, 1.758, 7.246], [-4.612, -0.89, 7.295], [-3.074, 5.338, 7.808], [-1.526, 2.657, 7.806], [-4.622, 2.656, 7.804], [-7.688, 2.66, 7.922], [-4.603, -2.67, 7.926], [-6.158, -0.011, 7.926], [-3.075, 0.007, 7.924], [-1.508, 2.651, 9.656], [-3.075, 5.353, 9.656], [-4.633, 2.644, 9.654], [-7.685, 2.658, 9.87], [-4.584, -2.679, 9.874], [-6.172, -0.025, 9.874], [-3.076, 0.024, 9.869], [-1.62, 4.389, 10.335], [-3.072, 1.862, 10.32], [-4.528, 4.391, 10.328], [-6.18, -3.531, 10.459], [-6.107, 1.78, 10.456], [-1.542, -0.932, 10.471], [-4.611, -0.892, 10.599], [-3.084, 3.531, 12.15], [-6.545, -2.971, 12.715], [-1.794, -1.564, 12.732], [-5.416, 1.881, 12.715], [-4.615, -0.866, 13.023], [-5.318, 4.616, 13.379], [-2.792, 1.047, 13.325], [-1.04, 4.984, 13.373], [-1.518, 7.99, 13.786], [-4.616, -0.881, 15.849], [-5.404, 3.144, 16.015], [-1.592, 1.754, 16.016], [-2.313, 5.734, 15.985], [-5.427, -3.067, 17.307], [-2.34, -0.5, 17.32], [-6.13, 0.881, 17.314], [-3.092, 3.542, 17.334], [-1.551, 7.988, 18.654], [-4.659, 5.312, 18.68], [-0.773, 4.015, 18.687], [-3.848, 1.292, 18.672], [-5.403, -3.103, 20.188], [-2.309, -0.46, 20.185], [-6.163, 0.885, 20.196], [-3.093, 3.532, 20.161], [-5.397, 3.108, 21.289], [-2.321, 5.746, 21.289], [-4.618, -0.892, 21.305], [-1.555, 1.766, 21.292], [-5.388, -3.116, 23.186], [-2.312, -0.458, 23.192], [-6.162, 0.89, 23.172], [-3.094, 3.542, 23.183], [-5.397, 3.086, 24.351], [-2.316, 5.741, 24.346], [-4.634, -0.904, 24.346], [-1.55, 1.759, 24.342], [-1.542, 7.966, 25.774], [-4.626, 5.313, 25.786], [-0.764, 3.99, 25.781], [-3.865, 1.327, 25.776], [-5.407, 3.132, 27.261], [-2.299, 5.761, 27.228], [-4.595, -0.866, 27.236], [-1.539, 1.782, 27.186], [-5.427, -3.061, 28.387], [-2.265, -0.415, 28.385], [-6.153, 0.892, 28.401], [-3.065, 3.522, 28.376], [-5.416, 3.159, 30.244], [-2.367, 5.687, 30.249], [-4.528, -0.918, 30.263], [-1.544, 1.735, 30.362]]}}], "notes_on_the_results": {"notes": ["the search could add or remove atoms at the chemical potentials given, as if from a reservoir, and the interface energy includes what that gained; had the two crystals been their only source, with pure elements left over, the same cells would give 1.99 J/m², or less if those elements reacted in turn"]}, "run_times": ["structure search with the learned potential PET-MAD, 2 runs (184 to 250 atoms): 1,236 to 1,474 s each on 16 vCPUs (AMD EPYC).", "r²SCAN relaxation in our DFT code, 2 runs (184 to 250 atoms): 130 to 324 s each on 16 vCPUs (AMD EPYC).", "r²SCAN single point in our DFT code (250 atoms): 463 s on 60 vCPUs (AMD EPYC).", "r²SCAN single point in our DFT code (184 atoms): 231 s on 16 vCPUs (AMD EPYC)."]}